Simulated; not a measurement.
{"series": "Crystals in P6_3/mmc with 4 Sc and 2+6 X in the primitive cell: Hall coefficients", "what_changes": "the element X, and at times its site or the structure's type", "about": "These values are gathered from the members' own records, and the series may have further members that aren't given here. A pair of members is compared in the methods that have both. The methods disagree on it if two put it in opposite orders, each by more than any stated margin, and it's otherwise too close to tell if one is within that margin. Signs are counted likewise. A percentage is null where the mean size is within the margin. Agreement between methods doesn't show that they're right.", "quantities": [{"quantity": "the mean weak-field Hall coefficient at 295 K, for equal mean free paths, in 1e-10 m³/C", "methods_and_checks": ["Plane-wave PAW DFT, on perfect crystals at zero pressure, some of which may really be disordered, or stable only at another pressure or temperature. The main method is r²SCAN. Every method takes the main one's 0 K lattice. The transport is semiclassical, and the scattering isn't calculated: all states are assumed to have equal paths. The mean is a third of the Hall tensor's trace, and is negative for electrons. Our Hall coefficients missed their lab check, which was fixed beforehand for equal paths. In 15 nonmagnetic compounds at room temperature, two of them silicides and none an aluminide, the main method's differed from the measured ones by a median 59%, with one sign wrong, and 5 of 14 elements' signs were wrong too. For equal times the compounds' differed by 57%, with no sign wrong. With the phonons' own scattering they differed by 39%, with no sign wrong, in the 14 that gave a value. Most of the measurements are of films or were read off figures, and three doubtful ones were left out. Other studies of three of our worst misses, which we looked for only afterwards, differ from those used by up to tenfold and lie nearer to ours, so these figures may overstate our errors up to twofold."], "members": [{"member": "ScZn2 (P6_3/mmc)", "note": "In HSE06 the program warned of a possible lower state, with a gap or unpaired spins, though true metals can get that warning too. None was searched for. In r²SCAN its bands' parts of the mean Hall coefficient for equal paths nearly cancel, so unequal scattering could change even its sign.", "r²SCAN": -1.39, "PBEsol": -1.03, "LAK": -1.36, "HSE06": -1.5}, {"member": "ScRu2 (P6_3/mmc)", "note": "In HSE06 the program warned of a possible lower state, with a gap or unpaired spins, though true metals can get that warning too. None was searched for. For a field along at least one axis, the Hall coefficient's sign depends on the scattering. In r²SCAN its ρλ differs 2.1-fold between directions, so a polycrystal's Hall coefficient can lie far from this mean.", "r²SCAN": 0.995, "PBEsol": 0.991, "LAK": 0.952, "HSE06": 0.605, "r²SCAN with spin–orbit coupling": 0.782}, {"member": "ScRe2 (P6_3/mmc)", "note": "In HSE06 the program warned of a possible lower state, with a gap or unpaired spins, though true metals can get that warning too. None was searched for. The mean Hall coefficient's sign depends on the scattering: r²SCAN's for equal paths is the opposite of that for equal times, and so may be wrong. In r²SCAN its bands' parts of the mean Hall coefficient for equal paths nearly cancel, so unequal scattering could change even its sign.", "r²SCAN": -0.546, "PBEsol": -0.596, "LAK": -0.889, "HSE06": -0.751, "r²SCAN with spin–orbit coupling": 0.652}, {"member": "ScOs2 (P6_3/mmc)", "note": "In HSE06 the program warned of a possible lower state, with a gap or unpaired spins, though true metals can get that warning too. None was searched for. For a field along at least one axis, the Hall coefficient's sign depends on the scattering. In r²SCAN its ρλ differs 2.9-fold between directions, so a polycrystal's Hall coefficient can lie far from this mean. In r²SCAN with spin–orbit coupling the Hall tensor's terms change sharply with energy, which our row of energies may not resolve, so at 295 K it may be 10% off or more.", "r²SCAN": 1.12, "PBEsol": 1.26, "LAK": 1.61, "HSE06": 0.281, "r²SCAN with spin–orbit coupling": 0.015}], "agreement": {"margin": 0.05, "all methods": {"on_each_member's_sign": {"agree": 2, "disagree": 1, "too_close_to_tell": 1}, "on_each_pair's_order": {"agree": 4, "disagree": 2}}, "PBEsol against r²SCAN": {"on_each_member's_sign": {"agree": 4, "disagree": 0}, "on_each_pair's_order": {"agree": 6, "disagree": 0}, "mean_difference": 0.111, "mean_absolute_difference_as_percent_of_the_mean_size": 13.7, "mean_absolute_difference_in_changes_between_members_as_percent_of_their_mean_size": 15.1}, "LAK against r²SCAN": {"on_each_member's_sign": {"agree": 4, "disagree": 0}, "on_each_pair's_order": {"agree": 6, "disagree": 0}, "mean_difference": 0.0335, "mean_absolute_difference_as_percent_of_the_mean_size": 22.4, "mean_absolute_difference_in_changes_between_members_as_percent_of_their_mean_size": 28.4}, "HSE06 against r²SCAN": {"on_each_member's_sign": {"agree": 4, "disagree": 0}, "on_each_pair's_order": {"agree": 5, "disagree": 1}, "mean_difference": -0.386, "mean_absolute_difference_as_percent_of_the_mean_size": 38.1, "mean_absolute_difference_in_changes_between_members_as_percent_of_their_mean_size": 26.1}, "r²SCAN with spin–orbit coupling against r²SCAN": {"on_each_member's_sign": {"agree": 1, "disagree": 1, "too_close_to_tell": 1}, "on_each_pair's_order": {"agree": 1, "disagree": 2}, "mean_difference": -0.04, "mean_absolute_difference_as_percent_of_the_mean_size": 94.6, "mean_absolute_difference_in_changes_between_members_as_percent_of_their_mean_size": 138.2}}}, {"quantity": "the mean weak-field Hall coefficient at 295 K, for equal relaxation times, in 1e-10 m³/C", "methods_and_checks": ["Plane-wave PAW DFT, on perfect crystals at zero pressure, some of which may really be disordered, or stable only at another pressure or temperature. The main method is r²SCAN. Every method takes the main one's 0 K lattice. The transport is semiclassical, and the scattering isn't calculated: all states are assumed to have equal times. The mean is a third of the Hall tensor's trace, and is negative for electrons. Our Hall coefficients missed their lab check, which was fixed beforehand for equal paths. In 15 nonmagnetic compounds at room temperature, two of them silicides and none an aluminide, the main method's differed from the measured ones by a median 59%, with one sign wrong, and 5 of 14 elements' signs were wrong too. For equal times the compounds' differed by 57%, with no sign wrong. With the phonons' own scattering they differed by 39%, with no sign wrong, in the 14 that gave a value. Most of the measurements are of films or were read off figures, and three doubtful ones were left out. Other studies of three of our worst misses, which we looked for only afterwards, differ from those used by up to tenfold and lie nearer to ours, so these figures may overstate our errors up to twofold."], "members": [{"member": "ScZn2 (P6_3/mmc)", "note": "In HSE06 the program warned of a possible lower state, with a gap or unpaired spins, though true metals can get that warning too. None was searched for. In r²SCAN its bands' parts of the mean Hall coefficient for equal paths nearly cancel, so unequal scattering could change even its sign.", "r²SCAN": -0.91, "PBEsol": -0.917, "LAK": -0.269, "HSE06": -0.918}, {"member": "ScRu2 (P6_3/mmc)", "note": "In HSE06 the program warned of a possible lower state, with a gap or unpaired spins, though true metals can get that warning too. None was searched for. For a field along at least one axis, the Hall coefficient's sign depends on the scattering. In r²SCAN its ρλ differs 2.1-fold between directions, so a polycrystal's Hall coefficient can lie far from this mean.", "r²SCAN": 2.55, "PBEsol": 2.4, "LAK": 2.67, "HSE06": 2.58, "r²SCAN with spin–orbit coupling": 2.42}, {"member": "ScRe2 (P6_3/mmc)", "note": "In HSE06 the program warned of a possible lower state, with a gap or unpaired spins, though true metals can get that warning too. None was searched for. The mean Hall coefficient's sign depends on the scattering: r²SCAN's for equal paths is the opposite of that for equal times, and so may be wrong. In r²SCAN its bands' parts of the mean Hall coefficient for equal paths nearly cancel, so unequal scattering could change even its sign.", "r²SCAN": 1.56, "PBEsol": 1.78, "LAK": 1.09, "HSE06": 1.16, "r²SCAN with spin–orbit coupling": 3.11}, {"member": "ScOs2 (P6_3/mmc)", "note": "In HSE06 the program warned of a possible lower state, with a gap or unpaired spins, though true metals can get that warning too. None was searched for. For a field along at least one axis, the Hall coefficient's sign depends on the scattering. In r²SCAN its ρλ differs 2.9-fold between directions, so a polycrystal's Hall coefficient can lie far from this mean. In r²SCAN with spin–orbit coupling the Hall tensor's terms change sharply with energy, which our row of energies may not resolve, so at 295 K it may be 10% off or more.", "r²SCAN": 0.172, "PBEsol": -0.035, "LAK": 0.467, "HSE06": 0.548, "r²SCAN with spin–orbit coupling": -0.723}], "agreement": {"margin": 0.05, "all methods": {"on_each_member's_sign": {"agree": 3, "disagree": 1}, "on_each_pair's_order": {"agree": 5, "disagree": 1}}, "PBEsol against r²SCAN": {"on_each_member's_sign": {"agree": 3, "disagree": 0, "too_close_to_tell": 1}, "on_each_pair's_order": {"agree": 6, "disagree": 0}, "mean_difference": -0.036, "mean_absolute_difference_as_percent_of_the_mean_size": 11.2, "mean_absolute_difference_in_changes_between_members_as_percent_of_their_mean_size": 12.1}, "LAK against r²SCAN": {"on_each_member's_sign": {"agree": 4, "disagree": 0}, "on_each_pair's_order": {"agree": 6, "disagree": 0}, "mean_difference": 0.147, "mean_absolute_difference_as_percent_of_the_mean_size": 29.4, "mean_absolute_difference_in_changes_between_members_as_percent_of_their_mean_size": 29.8}, "HSE06 against r²SCAN": {"on_each_member's_sign": {"agree": 4, "disagree": 0}, "on_each_pair's_order": {"agree": 6, "disagree": 0}, "mean_difference": -0.0005, "mean_absolute_difference_as_percent_of_the_mean_size": 15.7, "mean_absolute_difference_in_changes_between_members_as_percent_of_their_mean_size": 20.1}, "r²SCAN with spin–orbit coupling against r²SCAN": {"on_each_member's_sign": {"agree": 2, "disagree": 1}, "on_each_pair's_order": {"agree": 2, "disagree": 1}, "mean_difference": 0.175, "mean_absolute_difference_as_percent_of_the_mean_size": 60.1, "mean_absolute_difference_in_changes_between_members_as_percent_of_their_mean_size": 102.8}}}, {"quantity": "the transverse magnetoresistance at 295 K, in 10 T and for a path of 10 nm, in %", "methods_and_checks": ["Plane-wave PAW DFT, on perfect crystals at zero pressure, some of which may really be disordered, or stable only at another pressure or temperature. The main method is r²SCAN. Every method takes the main one's 0 K lattice. The transport is semiclassical, and the scattering isn't calculated: all states are assumed to have equal paths. It's a mean over three axes at right angles, and has no lab check."], "members": [{"member": "ScZn2 (P6_3/mmc)", "note": "In HSE06 the program warned of a possible lower state, with a gap or unpaired spins, though true metals can get that warning too. None was searched for.", "r²SCAN": 4.5, "PBEsol": 4.4, "LAK": 4.4, "HSE06": 4.4}, {"member": "ScRu2 (P6_3/mmc)", "note": "In HSE06 the program warned of a possible lower state, with a gap or unpaired spins, though true metals can get that warning too. None was searched for.", "r²SCAN": 2.0, "PBEsol": 2.0, "LAK": 2.1, "HSE06": 2.3, "r²SCAN with spin–orbit coupling": 1.5}, {"member": "ScRe2 (P6_3/mmc)", "note": "In HSE06 the program warned of a possible lower state, with a gap or unpaired spins, though true metals can get that warning too. None was searched for.", "r²SCAN": 1.7, "PBEsol": 1.9, "LAK": 1.5, "HSE06": 1.3, "r²SCAN with spin–orbit coupling": 1.3}, {"member": "ScOs2 (P6_3/mmc)", "note": "In HSE06 the program warned of a possible lower state, with a gap or unpaired spins, though true metals can get that warning too. None was searched for.", "r²SCAN": 1.6, "PBEsol": 1.8, "LAK": 1.5, "HSE06": 1.4, "r²SCAN with spin–orbit coupling": 1.6}], "agreement": {"margin": 0.01, "all methods": {"on_each_member's_sign": {"agree": 4, "disagree": 0}, "on_each_pair's_order": {"agree": 4, "disagree": 2}}, "PBEsol against r²SCAN": {"on_each_member's_sign": {"agree": 4, "disagree": 0}, "on_each_pair's_order": {"agree": 6, "disagree": 0}, "mean_difference": 0.075, "mean_absolute_difference_as_percent_of_the_mean_size": 5.1, "mean_absolute_difference_in_changes_between_members_as_percent_of_their_mean_size": 12.2}, "LAK against r²SCAN": {"on_each_member's_sign": {"agree": 4, "disagree": 0}, "on_each_pair's_order": {"agree": 5, "disagree": 0, "too_close_to_tell": 1}, "mean_difference": -0.075, "mean_absolute_difference_as_percent_of_the_mean_size": 5.1, "mean_absolute_difference_in_changes_between_members_as_percent_of_their_mean_size": 10.0}, "HSE06 against r²SCAN": {"on_each_member's_sign": {"agree": 4, "disagree": 0}, "on_each_pair's_order": {"agree": 5, "disagree": 1}, "mean_difference": -0.1, "mean_absolute_difference_as_percent_of_the_mean_size": 10.2, "mean_absolute_difference_in_changes_between_members_as_percent_of_their_mean_size": 24.4}, "r²SCAN with spin–orbit coupling against r²SCAN": {"on_each_member's_sign": {"agree": 3, "disagree": 0}, "on_each_pair's_order": {"agree": 1, "disagree": 2}, "mean_difference": -0.3, "mean_absolute_difference_as_percent_of_the_mean_size": 17.0, "mean_absolute_difference_in_changes_between_members_as_percent_of_their_mean_size": 125.0}}}]}